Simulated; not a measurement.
{"formula": "RhIr3Ge4", "space_group": "Pm", "property": "plasma frequency and Fermi velocity", "method": {"name": "r²SCAN", "program": "The DFT code and BoltzTraP2 26.3.1", "known_error": "In our tests on 28 metals, its plasma frequencies missed the measured ones by 13% in the median and were mostly too high, most of all in the magnets Fe and FeSn, at 1.7 and 2.6 times the measured."}, "notes": ["BoltzTraP2 interpolated the bands from 462 irreducible k-points. The sums over the Fermi surface are at 300 K, without spin–orbit coupling. The plasma frequency is Drude's, unscreened. All electrons are taken to have one mean free path λ, which isn't calculated. Correlations that make electrons heavier are left out."], "structure": {"cell": {"a": 5.589, "b": 3.527, "c": 6.298, "beta": 89.98}, "sites": [["Rh", "1a", 0, 0, 0], ["Ir", "1a", 0.4996, 0, 0.0846], ["Ir", "1b", 0.0054, 0.5, 0.5826], ["Ir", "1b", 0.505, 0.5, 0.5008], ["Ge", "1a", 0.31, 0, 0.7178], ["Ge", "1a", 0.8083, 0, 0.3675], ["Ge", "1b", 0.1983, 0.5, 0.214], ["Ge", "1b", 0.6953, 0.5, 0.8682]], "relaxed_in": "r²SCAN", "starting_structure": "a calculated one from the Open Quantum Materials Database"}, "values": {"plasma_frequency_eV": 4.76, "rms_fermi_velocity_1e5_m_per_s": 5.23, "resistivity_times_mean_free_path_1e-16_ohm_m2": 12.1, "lowest_plasma_frequency_eV": 3.17, "highest_plasma_frequency_eV": 6.26, "resistivity_times_mean_free_path_along_best_axis_1e-16_ohm_m2": 7.68, "resistivity_times_mean_free_path_along_worst_axis_1e-16_ohm_m2": 22.2}, "ground_state": {"method": "r²SCAN", "program": "dft", "energy_above_hull_meV_per_atom": 0, "magnetic_order": "none"}, "notes_on_the_results": {"notes": ["The plasma frequency is 6.26 eV along b, 4.34 along c and 3.17 along a, with a root mean square of 4.76. On their own k-mesh, these sums have 0.49 states per eV and atom at the Fermi level.", "The resistivity times λ is 7.68 × 10⁻¹⁶ Ω m² along b, 13.9 along c and 22.2 along a, with a harmonic mean of 12.1."]}, "run_times": {"this_property": ["r²SCAN single point with band energies, 3 runs (8 atoms, 360 k-points): from 13 s (bands at 171 k-points) to 18 s (bands at 320 k-points) on 16 vCPUs (AMD EPYC), summing to 49 s.", "BoltzTraP2, band interpolation and Boltzmann transport, 2 runs (8 atoms, 4 bands): 5 s (171 irreducible k-points) and 5 s (462 irreducible k-points) on 4 vCPUs (Intel Xeon).", "Together these used 14 vCPU-minutes."]}}